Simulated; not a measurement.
{"formula": "Ti4C2BiAs", "space_group": "P-6m2", "property": "plasma frequency and Fermi velocity", "method": {"name": "r²SCAN", "program": "The DFT code and BoltzTraP2 26.3.1", "known_error": "In our tests on 28 metals, its plasma frequencies missed the measured ones by 13% in the median and were mostly too high, most of all in the magnets Fe and FeSn, at 1.7 and 2.6 times the measured."}, "notes": ["BoltzTraP2 interpolated the bands from 176 irreducible k-points. The sums over the Fermi surface are at 300 K, without spin–orbit coupling. The plasma frequency is Drude's, unscreened. All electrons are taken to have one mean free path λ, which isn't calculated. Correlations that make electrons heavier are left out."], "values": {"plasma_frequency_eV": 3.84, "rms_fermi_velocity_1e5_m_per_s": 4.07, "resistivity_times_mean_free_path_1e-16_ohm_m2": 14.1, "lowest_plasma_frequency_eV": 1.94, "highest_plasma_frequency_eV": 4.5, "resistivity_times_mean_free_path_along_best_axis_1e-16_ohm_m2": 10.4, "resistivity_times_mean_free_path_along_worst_axis_1e-16_ohm_m2": 52.6}, "structure": {"cell": {"a": 3.248, "c": 12.745}, "sites": [["Ti", "2g", 0, 0, 0.3575], ["Ti", "2h", "1/3", "2/3", 0.1858], ["C", "2i", "2/3", "1/3", 0.2678], ["Bi", "1a", 0, 0, 0], ["As", "1d", "1/3", "2/3", 0.5]], "relaxed_in": "r²SCAN", "starting_structure": "a calculated one from the Open Quantum Materials Database"}, "ground_state": {"method": "r²SCAN", "program": "dft", "energy_above_hull_meV_per_atom": 88, "magnetic_order": "none"}, "notes_on_the_results": {"notes": ["The plasma frequency is 4.50 eV in the ab plane and 1.94 along c, with a root mean square of 3.84. On their own k-mesh, these sums have 0.50 states per eV and atom at the Fermi level.", "The resistivity times λ is 10.4 × 10⁻¹⁶ Ω m² in the ab plane and 52.6 along c, with a harmonic mean of 14.1."]}, "run_times": {"this_property": ["r²SCAN single point with band energies, 2 runs (8 atoms, 432 k-points): 22 s (bands at 72 k-points) and 35 s (bands at 176 k-points) on 4 vCPUs (Intel Xeon).", "r²SCAN single point with band energies (8 atoms, 432 k-points, bands at 320 k-points): 11 s on 16 vCPUs (AMD EPYC).", "BoltzTraP2, band interpolation and Boltzmann transport, 2 runs (8 atoms, 8 bands): 5 s (176 irreducible k-points) and 7 s (72 irreducible k-points) on 4 vCPUs (AMD EPYC).", "Together these used 7.5 vCPU-minutes."]}}